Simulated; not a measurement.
{"formula": "Mg6In2Sn", "space_group": "P4_2/mnm", "property": "electric field gradients and quadrupole couplings", "method": {"name": "r²SCAN", "program": "dft", "known_error": "In our tests on 74 crystals, 83 quadrupole couplings of various elements lay typically 10% from the measured ones, and within 25% four times in five, though small ones can be far off."}, "notes": ["The gradients are for atoms at rest. Vzz is the tensor's principal value of largest size. A coupling is the size of eQVzz/h, for the isotope's tabulated quadrupole moment Q (Stone, IAEA, INDC(NDS)-0833, 2021). A site's number counts its element's sites in the structure's order.", "Spin–orbit coupling is left out, which can move the gradients at and beside In and Sn. In our tests it moved some heavy elements' by next to nothing, and Bi's in Bi₂Se₃ by over half."], "caution": "Some of these results are doubtful; see the notes after them.", "structure": {"cell": {"a": 9.515, "c": 4.534}, "sites": [["Mg", "4f", 0.347, 0.347, 0], ["Mg", "8i", 0.0104, 0.3326, 0], ["In", "4g", 0.3146, 0.6854, 0], ["Sn", "2a", 0, 0, 0]], "relaxed_in": "r²SCAN", "starting_structure": "a calculated one from the Alexandria database"}, "values": {"sites": {"Mg1": {"Vzz_1e21_V_per_m2": 0.05, "asymmetry": 0.33, "isotope": "25Mg", "quadrupole_coupling_size_MHz": 0.233, "highest_NQR_line_MHz": 0.068}, "Mg2": {"Vzz_1e21_V_per_m2": null}, "In": {"Vzz_1e21_V_per_m2": 2.88, "asymmetry": 0.15, "Vzz_axis": "at right angles to c", "isotope": "115In", "quadrupole_coupling_size_MHz": 53.8, "highest_NQR_line_MHz": 8.96}, "Sn": {"Vzz_1e21_V_per_m2": -10.8, "asymmetry": 0.52}}}, "ground_state": {"method": "r²SCAN", "program": "dft", "energy_above_hull_meV_per_atom": 80, "magnetic_order": "none"}, "notes_on_the_results": {"notes": ["In 10²¹ V/m², Vzz comes out as +0.11 (asymmetry 0.48) at Mg2. That isn't given as a value, since it changes much with the k-points.", "At In, a coarser mesh of k-points changes the gradient by 22%.", "Among the atoms of In, Vzz lies along 2 different directions.", "By Löwdin's projections, In's p orbital along the axis of Vzz holds 0.99 electrons, and the two across it 1.13 each on average. These counts move charge from anions to cations, so they compare only between sites with like neighbours, and to about 0.03 electron. In our tests an imbalance of under 0.2 electron followed the gradient poorly.", "At Mg1 and Sn, a coarser mesh of k-points may change the gradient by up to a quarter, or by 0.04 × 10²¹ V/m² where it is small."]}, "run_times": {"this_property": ["r²SCAN single point with electric field gradients, 2 runs (18 atoms): 7 s (216 k-points) and 10 s (448 k-points) on 16 vCPUs (AMD EPYC).", "r²SCAN single point (18 atoms, 216 k-points): 9 s on 16 vCPUs (AMD EPYC).", "Together these used 6.9 vCPU-minutes."]}}